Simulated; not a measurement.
{"title": "Diffusion of Ca through IrO₂, by Ir vacancies", "series": ["Ca in conducting borides, oxides and phosphides, on a metal's site", "Guests in IrO₂, on the Ir site"], "method": "Plane-wave PAW DFT in our DFT code, in a neutral periodic cell of the ideal crystal, of fixed size, at 0 K, with no zero-point energy or spin–orbit coupling. The learned potentials PET-MAD-S 1.6 and PET-OMat-S 1.0 proposed starting structures, and give none of the values. r²SCAN relaxed them with quicker settings: a 2×2×2 k-mesh, a smearing of 0.2 eV, coarser grids, larger cores for a host's late metals, and plane waves that fade out around 390 eV. r²SCAN's energies are single points at those structures, on a 5×5×5 mesh (interpolated from a coarser one) with that cutoff at 570 eV and a search for lower electronic and magnetic states, and are extrapolated from a smearing of 0.1 eV to none. PBEsol, RPBE and optB86b-vdW gave single points on the coarse mesh, with spin only where r²SCAN has moments and with those structures stretched to each one's own lattice, and take r²SCAN's correction for the mesh.", "search": "As the barrier was high, each potential led a search of its own. In the one that is kept, the potential found 22 forms and tried 188 paths between them. Over both, r²SCAN made 37 relaxations, screened the saddles that could matter by single points, and made 30 climbing-image elastic bands, from bent starts. No saddle's vibrations were calculated. The search allows one vacancy, within 5.7 Å of the guest, and at most one host atom on a wrong site, so it leaves out clusters of vacancies. This is diffusion through the perfect lattice, while in a real film grain boundaries are often much faster.", "definitions": "The migration barrier is the highest saddle of the lowest path found on which the guest can travel without end, over the defect's lowest form. The pair has to travel as a whole, so the vacancy must also get round the guest, or leave it and come back. A binding energy is positive where the two attract. The activation energies are the highest saddle over the lone guest on its site, with and without the cost of making the vacancy, and hold at low temperature while few guests are paired. But where a vacancy costs less than the binding energy, most guests on these sites are paired in equilibrium, so the one with equilibrium vacancies counts from the pair, and equals the migration barrier. Clusters aren't allowed for. A guest that prefers another sort of site has to pay that difference too. A removed host atom goes to a reservoir at either of two limits. Each is where the host meets that pure element (face-centred cubic Ir; O₂ gas) or, if that comes first, where the other element's vacancies cost nothing. Each method has its own limits, which are named as in r²SCAN. These are outer bounds, which ignore antisites, the host's other compounds and any that the guest would form. A relaxation volume is by how much the defect would swell the crystal at a fixed shape (which the bulk modulus also assumes), and directions are on the conventional cell's three axes.", "known_errors": "Against measurements, the main method's activation energies with equilibrium vacancies, taken at a pure element's chemical potential or midway between the two and not at these records' narrower limits, were 51% off on average (2.25 eV, and at worst 101% too high, for Mo in MoSi₂) for 10 cases in TiC, ZrC, NbC, NiAl, MoSi₂, TiSi₂, CoSi₂ and TiN, and 9 were too high. That misses our mark for the values. The other functionals erred alike. The cell's size and the search's limits explain a part. The rest, which wasn't tested, is probably that real samples are off stoichiometry, and diffuse by clusters of defects or along boundaries. So diffusion in a real film may be many decades faster. The barrier wasn't checked apart from the other terms. In tests, a final mesh 1.6 times as dense moved 9 barriers by 0.01 eV on average (0.4% of their size, and 0.03 eV at most), and 21 vacancies' formation energies by 0.03 eV on average (1.4% of their size, and 0.13 eV at most). Cells of twice the size moved 14 barriers by 0.09 eV on average (3.0% of their size, and 0.39 eV at most), and 12 vacancies' formation energies by 0.07 eV on average (2.3% of their size, and 0.29 eV at most). VASP in our DFT code's place moved 7 barriers by 0.01 eV on average (0.3% of their size, and 0.02 eV at most), and 4 vacancies' formation energies by 0.01 eV on average (0.3% of their size, and 0.02 eV at most). The search can miss a lower path or form. Of 53 routes that a test searched again, twice as hard and with other potentials, 4 ended with a saddle or a resting form over 0.1 eV lower, and 2 with one that much higher, by up to 23% of the barrier. Binding energies are less sure in proportion. The denser mesh moved 7 of them by 0.03 eV on average (9% of their size, and 0.06 eV at most), and the larger cells moved 10 by 0.04 eV (10%, and 0.14 eV at most).", "doubts": ["Some of these results are doubtful; see the notes after them."], "host": {"name": "IrO₂", "structure": "rutile", "space_group": "P4_2/mnm (136)", "r²SCAN lattice constants, Å": [4.488, 4.488, 3.161], "r²SCAN bulk modulus, GPa": 305, "supercell": "144 sites, at least 12.69 Å from their images", "formation energy, eV per atom": {"r²SCAN": -0.95, "PBEsol": -0.88, "RPBE": -0.61, "optB86b-vdW": -0.95}, "r²SCAN mean Bader charges, e": {"Ir": 1.86, "O": -0.93}, "r²SCAN chemical potentials, in eV from the pure elements'": {"Ir-rich": {"Ir": 0.0, "O": -1.43}, "O-rich": {"Ir": -2.86, "O": 0.0}}}, "values": {"migration barrier, eV": {"r²SCAN": 4.8, "PBEsol": 4.42, "RPBE": 3.9, "optB86b-vdW": 4.36}, "vacancy's formation energy, eV": {"against pure Ir": {"r²SCAN": 3.88, "PBEsol": 2.99, "RPBE": 2.2, "optB86b-vdW": 3.08}, "Ir-rich": {"r²SCAN": 3.88, "PBEsol": 2.99, "RPBE": 2.2, "optB86b-vdW": 3.08}, "O-rich": {"r²SCAN": 1.02, "PBEsol": 0.34, "RPBE": 0.38, "optB86b-vdW": 0.24}}, "activation energy with equilibrium vacancies, eV": {"Ir-rich": {"r²SCAN": 8.49, "PBEsol": 7.34, "RPBE": 6.05, "optB86b-vdW": 7.36}, "O-rich": {"r²SCAN": 5.63, "PBEsol": 4.69, "RPBE": 4.22, "optB86b-vdW": 4.52}}, "binding energy of the lowest pair, eV": {"r²SCAN": 0.19, "PBEsol": 0.06, "RPBE": 0.05, "optB86b-vdW": 0.08}, "activation energy at a fixed concentration of vacancies, eV": {"r²SCAN": 4.61, "PBEsol": 4.35, "RPBE": 3.85, "optB86b-vdW": 4.28}, "r²SCAN binding energy of a pair 5.49 Å apart, eV": 0.06, "the path's highest hop that moves the guest": {"in which": "the guest moves 2.23 Å", "its top over the lowest pair, eV": {"r²SCAN": 1.99, "PBEsol": 1.7, "RPBE": 1.81, "optB86b-vdW": 1.72}}, "directions": "That barrier is for travel in all three dimensions.", "agreement": "r²SCAN, PBEsol, RPBE and optB86b-vdW put the migration barrier from 3.90 to 4.80 eV, a spread of 19% of r²SCAN's value."}, "rates": {"about": "Each is log₁₀ of a rate in s⁻¹, as ν exp(−E/kT) with that functional's energy. ν is 4.4 THz, the frequency in a sine-shaped well of the limiting hop's r²SCAN height, length and mass. That leaves out the entropy and the number of equivalent hops, which can add two or more decades, and an error of 0.1 eV is 0.75 decades at 400 °C.", "one pair's passages over the highest saddle": {"100 °C": {"r²SCAN": -52.2, "PBEsol": -47.0, "RPBE": -40.0, "optB86b-vdW": -46.2}, "400 °C": {"r²SCAN": -23.3, "PBEsol": -20.4, "RPBE": -16.5, "optB86b-vdW": -20.0}, "800 °C": {"r²SCAN": -9.9, "PBEsol": -8.1, "RPBE": -5.7, "optB86b-vdW": -7.8}}}, "the lowest form, in r²SCAN": {"form": "The guest is on a site of Ir, 0.57 Å from its centre. Empty site: Ir (3.0 Å from the guest).", "guest's nearest atoms' distances, Å": {"O": [2.14, 2.16, 2.17, 2.17, 2.31, 2.52]}, "guest's Bader charge, e": 1.59, "guest's Bader volume, Å³": 10.4, "guest's moment, μB": 0.02, "relaxation volume, Å³": 2.8, "atoms around the guest (x y z from it, Å)": "O -0.56 0.55 -1.99; O -0.67 0.67 1.93; O 1.87 1.07 -0.20; O -1.06 -1.88 -0.20; O 1.24 -1.23 1.51; O 1.23 -1.23 -1.82; O -2.67 0.93 -0.28; O -0.93 2.67 -0.28; Ir 0.36 -0.36 3.01; Ir -1.89 1.89 -1.78; Ir 0.38 -0.38 -3.37"}, "the highest saddle, in r²SCAN": {"on a hop in which": "an atom of Ir moves 2.45 Å", "that atom's nearest atoms' distances, Å": {"O": [1.7, 1.87, 1.89]}, "guest's nearest atoms' distances, Å": {"O": [2.14, 2.14, 2.17, 2.18, 2.18, 2.2]}, "guest's Bader charge, e": 1.58, "guest's Bader volume, Å³": 10.1, "guest's moment, μB": 0.0, "relaxation volume, Å³": 12.5, "atoms around the guest (x y z from it, Å)": "O 1.50 1.52 0.02; O -1.67 -1.33 0.14; O 0.98 -0.83 -1.75; O 0.95 -0.83 1.77; O -0.86 1.00 -1.73; O -0.89 0.97 1.76; Ir 0.02 0.06 -3.20; Ir 0.03 0.08 3.24; O 1.45 -2.95 0.02; O 3.13 -1.29 0.03; O -3.07 1.46 0.03; O -1.34 3.14 0.03"}, "path": {"about": "Energies here are r²SCAN's with the quicker settings, over form A, which is the lowest with the final ones. These hops can be repeated without end, and each round advances the guest by 3.17 Å along [1 1 0] on average.", "forms": {"A": {"energy, eV": 0.0, "form": "The guest is on a site of Ir, 0.57 Å from its centre. Empty site: Ir (3.0 Å from the guest)."}, "B": {"energy, eV": 0.65, "form": "The guest is on a site of Ir, 0.08 Å from its centre. Empty site: Ir (3.5 Å from the guest)."}, "C": {"energy, eV": 2.07, "form": "The guest is on a site of Ir, 0.15 Å from its centre. Empty or shared sites: Ir (3.4 Å from the guest), Ir (4.5 Å from the guest). An atom of Ir (3.8 Å from the guest) lies off the sites, 1.85 Å from an atom of O."}, "D": {"energy, eV": 0.09, "form": "The guest is on a site of Ir, 0.02 Å from its centre. Empty site: Ir (4.5 Å from the guest)."}, "E": {"energy, eV": 1.84, "form": "The guest lies off the sites, 1.63 Å from the nearest. Empty sites: Ir (2.2 Å from the guest), Ir (2.2 Å from the guest)."}}, "hops": [{"from": "A", "to": "B", "in which": "the guest moves 2.92 Å", "top, eV": 1.91}, {"from": "B", "to": "C", "in which": "an atom of Ir moves 1.15 Å", "top, eV": 2.36}, {"from": "C", "to": "D", "in which": "an atom of Ir moves 2.45 Å", "top, eV": 4.69}, {"from": "D", "to": "E", "in which": "the guest moves 2.23 Å", "top, eV": 1.89}, {"from": "E", "to": "D", "in which": "the guest moves 2.23 Å", "top, eV": 1.89}, {"from": "D", "to": "C", "in which": "an atom of Ir moves 2.45 Å", "top, eV": 4.69}, {"from": "C", "to": "B", "in which": "an atom of Ir moves 1.15 Å", "top, eV": 2.36}, {"from": "B", "to": "A", "in which": "the guest moves 2.92 Å", "top, eV": 1.91}]}, "notes_on_the_results": {"doubts": ["The final run for the lowest pair fell 0.12 eV into another electronic or magnetic state, and the atoms weren't relaxed again.", "The final run for another saddle fell 0.11 eV into another electronic or magnetic state, and the atoms weren't relaxed again."]}, "run_times": ["r²SCAN relaxation of the perfect supercell, in our DFT code (144 atoms): 59 s on 16 vCPUs (AMD EPYC).", "r²SCAN single points at the full cutoff, on the fine mesh with a search for lower electronic states, and on the coarse mesh, in our DFT code, 2 runs (143 to 144 atoms): 539 to 2,387 s each on 32 vCPUs (AMD EPYC).", "single points in PBEsol, RPBE, optB86b-vdW, in our DFT code, 2 runs (143 to 144 atoms): 159 to 240 s each on 8 vCPUs (AMD EPYC).", "relaxations of a reference crystal or molecule in each functional, in our DFT code, 8 runs (1 to 6 atoms): 8 to 46 s each on 8 vCPUs (AMD EPYC, AMD EPYC 9755, Intel Xeon Platinum 8488C).", "a search for forms and paths with the learned potential PET-MAD-S 1.6, which only proposes structures (143 atoms): 2,885 s on 8 vCPUs (Intel Xeon).", "a stretch of the search for the lowest path, which is many r²SCAN relaxations and elastic bands, in our DFT code, 2 runs (143 atoms): 445 to 725 s each on one H100.", "a search for forms and paths with the learned potential PET-OMat-S 1.0, which only proposes structures (143 atoms): 2,695 s on 8 vCPUs (Intel Xeon).", "r²SCAN single points at the full cutoff, on the fine mesh with a search for lower electronic states, and on the coarse mesh, in our DFT code, 8 runs (143 to 144 atoms): 67 to 229 s each on one H100.", "single points in PBEsol, RPBE, optB86b-vdW, in our DFT code, 2 runs (143 to 144 atoms): 15 to 297 s each on one H100.", "a search for single sites' forms with the learned potential PET-MAD-S 1.6, which only proposes structures, 2 runs (143 to 144 atoms): 96 to 1,328 s each on 4 vCPUs (AMD EPYC, Intel Xeon).", "r²SCAN relaxations of one site, in our DFT code, 2 runs (143 to 144 atoms): 71 to 117 s each on 8 vCPUs (AMD EPYC, AMD EPYC 9755)."]}